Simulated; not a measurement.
{"formula": "Sr2RhO4", "space_group": "I4/mmm", "property": "surface energy and work function", "of": {"face": "(1 0 3)", "termination": "half a plane of O, with Sr at 1.25 Å beneath it as cut"}, "method": {"name": "r²SCAN on a slab", "program": "dft", "known_error": "In our r²SCAN tests on four faces of Fe and Ni, work functions were 0.25 to 1.0 eV too low, and Fe's mean surface energy matched measurement; other magnets' are untested."}, "notes": ["The slab was started in the crystal's magnetic order, and no other was tried at the face.", "The surface stress is rough: in our test on one face of a metal, it went from 0.8 to 1.9 N/m with the mesh and the thickness.", "The moments are sizes, for each element's outermost atoms, however deep those lie. Each is within a sphere whose radius is about 0.4 of its atom's shortest bond, so a change in that bond at the face changes the value by that alone.", "The cut leaves half of one plane on each side, and a face that ends in a whole plane can have very different values.", "The cut breaks 26.9 Sr–O (2.43 to 2.76 Å) and 6.0 Rh–O (1.94 to 2.05 Å) bonds per nm², for the two new faces together.", "The slab is bare and stoichiometric. A learned potential (PET-OMat) chose its cut and starting positions, from which r²SCAN relaxed it, with its middle held. A reconstruction may have been missed, and no other thickness was tried.", "The remaining notes are on the crystal's structure and ground state.", "A real form can lie above another if it is made at high pressure or temperature. DFT can also misrank two forms, as r²SCAN puts rutile above anatase, and hcp Co above bcc.", "Without a U, r²SCAN can turn an insulating oxide or halide with moments into a metal.", "r²SCAN can give a metal moments that are too large, or that the real one lacks, and can choose the wrong order."], "caution": "Some of these results are doubtful; see the notes after them.", "values": {"surface_energy_J_per_m2": 1.43, "work_function_eV": 5.19, "tensile_surface_stress_averaged_over_directions_N_per_m": -0.5, "outer_atoms_move_out_from_slab_middle_A": {"O": {"least": -0.48, "greatest": -0.25}}, "moment_within_spheres_of_topmost_atoms_μB": {"Rh": {"least": 0.51, "greatest": 1.15}}, "their_moment_within_spheres_in_the_crystal_μB": {"Rh": 0.6}}, "structure": {"cell": {"a": 3.889, "c": 12.643}, "sites": [["Sr", "4e", 0, 0, 0.3545], ["Rh", "2a", 0, 0, 0], ["O", "4c", 0, 0.5, 0], ["O", "4e", 0, 0, 0.162]], "relaxed_in": "r²SCAN", "starting_structure": "a calculated one from the Materials Project", "slab": {"atoms": 56, "thickness_A": 11.4, "surface_cell": {"a": 7.78, "b": 8.82, "gamma": 102.7}}}, "ground_state": {"method": "r²SCAN", "program": "dft", "energy_above_hull_meV_per_atom": 12, "magnetic_order": "ferromagnetic", "kind_of_order_is_decided_in_this_method": false}, "notes_on_the_results": {"notes": ["Relaxed in a learned potential, the crystal itself gains a little by distorting, which may have lowered this surface energy by up to 0.07 J/m².", "The remaining notes are on the crystal's structure and ground state.", "The crystal lies 12 meV per atom above another structure of this formula, one from the Materials Project in space group I4_1/acd.", "The magnetic order is undecided, since the lowest states are too close to rank with confidence.", "The ground state leaves out spin–orbit coupling, which is strong on Rh, and can change or remove the moments, and with them the order and any gap."]}, "run_times": {"this_property": ["The learned potential PET-OMat, first guess at the structure, which DFT may not use (7 atoms): 7 s on 4 vCPUs (Intel Xeon).", "The learned potential PET-OMat, screening and relaxations of candidate slabs, 3 runs (at most 96 atoms): from 56 s (1 face) to 7.7 min (13 faces) on 16 vCPUs (AMD EPYC), summing to 10 min.", "r²SCAN relaxation in a fixed cell (14 atoms, 100 k-points, spin-polarised, cell with vacuum, 4 steps): 31 s on 4 vCPUs (Intel Xeon 6975P-C).", "r²SCAN relaxation in a fixed cell, 5 runs (spin-polarised, cell with vacuum): from 77 s (21 atoms, 60 k-points, 6 steps) to 8.3 min (42 atoms, 30 k-points, 11 steps) on 16 vCPUs (AMD EPYC), summing to 22 min.", "r²SCAN single point, 8 runs (spin-polarised): from 16 s (14 atoms, 196 k-points, cell with vacuum) to 4.3 min (42 atoms, 56 k-points, cell with vacuum) on 16 vCPUs (AMD EPYC), summing to 18 min.", "r²SCAN single point, 2 runs (spin-polarised): 61 s (7 atoms, 2,156 k-points) and 3.7 min (14 atoms, 1,008 k-points) on 4 vCPUs.", "Together these used 14 vCPU-hours.", "These runs were for 6 cuts of its faces together."]}}